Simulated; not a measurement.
{"formula": "La3Co", "space_group": "Cmcm", "property": "Bader charges", "method": {"name": "r²SCAN, with Bader's analysis of the density", "program": "our DFT code", "known_error": "In our tests on over 100 crystals, our DFT code's and VASP's mean charges of an element differed by 0.01 e in the median, and by about 0.3 e at most, in perchlorates, where our DFT code's match a calculation with all the electrons."}, "notes": ["Sites are numbered by element in the order of the structure's list, and are given only where an element's atoms differ by 0.05 e or more.", "A Bader charge is not an oxidation state: in a salt it's usually smaller, and in an alloy it also counts how the atoms share the space.", "Our own script averages the atoms' charges, and gives any maximum of the density on a bond between two like atoms of a non-metal or metalloid to those atoms.", "Electrons between the atoms, as in an electride, count as an atom's unless the density has a maximum there.", "The remaining notes are on the crystal's structure and ground state.", "r²SCAN puts the magnetic metals Cr, Fe and Co too low in energy beside many of their compounds, so one that has been made can seem unstable, most of all where that element is among its competing phases."], "caution": "The crystal's structure or ground state is in some doubt; see the notes after the results.", "structure": {"cell": {"a": 3.777, "b": 12.679, "c": 10.232}, "sites": [["La", "4c", 0, 0.1024, 0.25], ["La", "8f", 0, 0.3538, 0.0765], ["Co", "4c", 0, 0.7522, 0.25]], "relaxed_in": "r²SCAN", "starting_structure": "a calculated one from the Alexandria database"}, "values": {"mean_charges_e": {"La": 0.53, "Co": -1.6}, "charges_of_unlike_sites_e": {"La1": 0.48, "La2": 0.56}, "mean_basin_volumes_Å3": {"La": 32.7, "Co": 24.4}}, "ground_state": {"method": "r²SCAN", "program": "our DFT code", "energy_above_hull_meV_per_atom": 78, "magnetic_order": "ferromagnetic", "kind_of_order_is_decided_in_this_method": false}, "notes_on_the_results": {"notes": ["The remaining notes are on the crystal's structure and ground state.", "Another structure of this formula, one from the Materials Project in space group Pnma, lies 49 meV per atom below the crystal.", "The magnetic order is undecided, since the lowest states are too close to rank with confidence. DFT often gives a metal weak moments that the real one lacks, so this one's may not be real."]}, "run_times": {"this_property": ["Our DFT code, r²SCAN single point with Bader charges, 2 runs (8 atoms, 432 k-points, spin-polarised): 55 to 88 s each on 16 vCPUs."]}}